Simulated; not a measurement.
{"material": "amorphous SiO₂/largely crystalline HfO₂ with an oxide layer of 50% Na and 50% Zr", "family": "dipole layers between amorphous silica and largely crystalline hafnia", "design": {"dopant": "Zr", "codopant": "Na", "share": 50}, "added_cations_1e14_per_cm2": {"Na": 3.63, "Zr": 3.63}, "method": "Learned potentials made this structure. NEP89 quenched the two films, and PET-MAD relaxed them, and then, with every mass set to 25 u, melted the middle of the stack at 5000 K, held it at 3200 K for 4.5 ps, cooled it to 1400 K in 9 ps and then to 100 K, and relaxed it. r²SCAN at 500 eV (PAW, Γ point, dipole correction) then relaxed it for up to 12 steps, towards 0.12 eV/Å. Atoms tagged 0 stayed where the potentials put them, and those tagged 2 moved as one body. The undoped stacks' and crystalline oxides' values were calculated beforehand in the DFT code, with the same PAW files. A threshold shift is the vacuum step of a blank, which is the same stack with a layer of HfO₂, less this stack's.", "check_against_measurements": "This method missed its check: for six elements, differences between mean shifts were 0.32 V off, where 0.25 was allowed and predicting no change gives 0.44. That supports a large change's direction, and not its size. The other quantities are unchecked. No measured shift was compared for Na. No measured shift was compared for Zr.", "limits": "There is no silicon channel, gate metal or fixed charge, and the layer was put at the interface by hand. The potentials have no explicit long-range electrostatics. PET-MAD's energies favour large dipoles more than r²SCAN's do, so it probably exaggerates differences between layers. The slab's free faces can set its gap. The melt's height is fixed by an assumed volume for each oxide, which the added thickness mostly repeats.", "note": "This is one small glass. Its step scatters from glass to glass by 0.6 to 1.2 V, depending on the layer, so only the mean of many is a prediction. A state's shares are as the DFT code divides it among the atoms, and another division would give other shares.", "zero_of_the_shifts": "The blank only adds HfO₂ to HfO₂, which should shift nothing, yet its vacuum step lies 0.26 ± 0.05 V from that of the stack with no layer, for an unknown cause. So the zero of these shifts is unsure by about that much, and those from the blank were mostly more negative than the measured ones.", "threshold_shift_of_all_cells_V": {"mean": -0.966, "standard_error": 0.083, "cells": 127, "mean_from_the_stack_with_no_layer": -0.701}, "r2SCAN": {"vacuum_step_hafnia_less_silica_eV": -0.986, "slab_gap_eV": 4.026, "highest_filled_state_shares": {"Si": 0.04, "O": 0.94, "Hf": 0.0, "Na": 0.02, "Zr": 0.0}, "lowest_empty_state_shares": {"Si": 0.0, "O": 0.4, "Hf": 0.59, "Na": 0.0, "Zr": 0.01}, "threshold_shift_V": -0.855, "largest_force_left_eV_per_angstrom": 0.05, "dopants": {"Na": {"effective_coordination_number": 3.73, "oxygen_bond_angstrom": 2.311, "share_of_its_oxygens_on_Si": 0.67, "share_of_its_oxygens_on_Hf": 0.33}, "Zr": {"effective_coordination_number": 5.04, "oxygen_bond_angstrom": 2.061, "share_of_its_oxygens_on_Si": 0.32, "share_of_its_oxygens_on_Hf": 0.68}}, "Si_O_Si_bridges": 41, "oxygens_on_one_Si": 14, "O_O_bonds": 0}, "structure_from_the_learned_potentials": {"cell_angstrom": [10.5, 10.5, 29.0], "elements": "Si O O O O Si Si O O O Si O Si O O Si Si O Si Si O O O O O O O Si O O Si O O O O O O O Si O Si Si O O Si O Si O O O O Si O O O O Si O O O Si O O Si O O Si O O Si Si Si O O O O Hf O O Hf Hf O O O O O Hf O O O O O Hf O O O Hf O O O O O O Hf O O Hf Hf Hf O O O O O Hf O O Hf Hf Hf O O Hf O O Hf O O O O Hf Hf O O Hf O Hf O Hf Hf O Hf Hf O O O Na Zr Na Na O Na O Zr O O O O Zr O Zr O", "tags": "111110100100100011010101010011010011110010011010100100100001111001011011112111211211121112121122212211112122121221111112222221212122112222122222111111111111111111", "positions_angstrom": [[9.27, 2.42, 15.362], [6.774, 8.11, 12.434], [2.273, 8.903, 11.565], [9.006, 9.084, 13.477], [7.441, 4.26, 12.505], [1.683, 9.349, 6.151], [9.171, 6.949, 9.836], [3.358, 4.165, 8.747], [4.925, 0.256, 5.909], [8.682, 8.224, 10.687], [9.61, 0.079, 6.336], [5.833, 0.377, 8.376], [3.659, 2.236, 11.617], [0.012, 7.313, 9.028], [5.95, 8.423, 5.58], [5.747, 9.278, 8.646], [9.999, 10.306, 13.949], [3.798, 3.779, 12.074], [7.364, 8.308, 6.424], [4.486, 0.327, 13.616], [2.105, 6.207, 7.995], [10.337, 4.334, 12.56], [8.967, 1.576, 6.158], [0.332, 2.571, 15.843], [4.511, 8.769, 7.7], [5.51, 8.785, 10.174], [7.072, 8.589, 8.007], [4.584, 9.181, 6.106], [7.78, 10.479, 11.603], [3.058, 0.455, 14.338], [1.116, 0.447, 8.456], [4.849, 1.669, 12.629], [8.209, 4.13, 6.848], [3.106, 8.949, 5.428], [8.786, 6.183, 13.866], [1.546, 6.485, 12.209], [9.116, 1.173, 14.296], [2.412, 1.227, 11.883], [8.014, 2.541, 7.08], [8.266, 6.064, 8.748], [8.109, 9.019, 12.069], [0.682, 6.831, 7.623], [0.907, 7.991, 6.545], [0.35, 7.468, 15.906], [5.344, 8.479, 11.785], [1.533, 2.036, 8.442], [1.907, 7.037, 16.234], [8.243, 2.182, 8.652], [1.444, 4.834, 10.256], [2.145, 10.183, 7.463], [6.48, 2.259, 6.672], [1.579, 10.383, 11.537], [10.131, 0.107, 7.893], [10.202, 5.732, 6.967], [4.643, 9.737, 12.46], [7.892, 6.78, 6.254], [8.597, 5.654, 7.198], [3.987, 2.076, 7.482], [8.492, 9.428, 6.016], [9.614, 5.854, 10.924], [0.566, 5.36, 11.519], [3.247, 6.724, 10.158], [0.394, 10.481, 12.614], [5.31, 1.259, 7.113], [0.48, 10.253, 5.457], [3.796, 2.017, 10.018], [3.064, 2.584, 8.68], [1.048, 10.482, 10.0], [4.286, 7.303, 12.252], [2.675, 5.5, 9.314], [2.786, 7.36, 11.595], [8.84, 4.685, 13.263], [9.716, 3.042, 18.811], [2.157, 5.512, 15.822], [2.13, 9.144, 21.758], [7.295, 2.515, 19.459], [2.086, 0.976, 16.069], [6.191, 0.561, 17.76], [9.129, 9.144, 21.756], [3.507, 8.907, 17.881], [2.347, 6.102, 19.472], [3.881, 8.818, 23.571], [3.736, 7.699, 19.556], [3.79, 0.3, 16.963], [0.364, 0.398, 19.971], [2.126, 1.171, 21.556], [10.389, 9.076, 17.254], [9.071, 0.011, 17.83], [3.813, 2.367, 19.559], [5.63, 3.892, 21.756], [5.604, 3.248, 17.486], [9.13, 3.896, 21.76], [5.486, 6.672, 19.323], [8.249, 2.451, 16.606], [3.879, 1.125, 23.511], [0.379, 6.377, 23.521], [3.881, 10.257, 22.04], [9.605, 5.359, 17.536], [7.38, 6.376, 23.516], [2.131, 3.896, 21.755], [0.385, 10.182, 15.323], [7.388, 10.451, 19.934], [3.87, 10.3, 19.72], [5.564, 1.516, 19.475], [0.382, 3.566, 23.57], [7.341, 7.679, 19.413], [5.629, 7.671, 23.146], [0.379, 10.259, 22.041], [3.859, 4.531, 16.569], [7.378, 3.566, 23.572], [0.399, 5.44, 19.93], [0.379, 8.819, 23.57], [9.127, 1.172, 21.56], [1.607, 2.032, 17.854], [0.568, 3.758, 17.588], [1.643, 10.008, 17.712], [4.046, 5.225, 20.031], [7.504, 3.898, 17.87], [9.118, 6.414, 19.444], [9.129, 7.672, 23.147], [9.131, 6.423, 21.562], [3.881, 6.376, 23.518], [5.629, 2.42, 23.146], [5.627, 1.171, 21.56], [0.379, 1.126, 23.513], [2.3, 1.059, 19.439], [7.378, 8.817, 23.571], [4.76, 5.914, 17.633], [5.627, 6.419, 21.563], [9.956, 8.072, 18.878], [9.13, 2.42, 23.146], [2.129, 7.673, 23.15], [3.453, 2.613, 15.931], [7.381, 5.19, 19.585], [0.38, 5.011, 22.047], [5.631, 9.142, 21.754], [3.881, 5.009, 22.045], [7.38, 1.124, 23.517], [9.057, 1.257, 19.451], [7.38, 5.008, 22.045], [2.128, 6.423, 21.566], [2.13, 2.42, 23.142], [7.381, 10.258, 22.043], [3.88, 3.566, 23.57], [4.714, 5.157, 14.795], [7.267, 5.476, 16.531], [7.168, 1.343, 13.18], [5.311, 1.571, 16.206], [8.202, 3.796, 10.138], [8.471, 0.25, 9.55], [6.071, 2.777, 14.687], [5.331, 7.236, 15.674], [1.893, 7.332, 17.887], [7.29, 9.287, 18.164], [8.373, 8.271, 16.604], [5.67, 0.183, 14.694], [5.482, 8.429, 17.757], [3.116, 8.088, 15.945], [8.823, 6.445, 15.87], [2.3, 4.554, 18.134], [5.44, 4.025, 13.412], [8.939, 3.804, 14.614]]}, "structure_after_r2SCAN": {"cell_angstrom": [10.5, 10.5, 29.0], "elements": "Si O O O O Si Si O O O Si O Si O O Si Si O Si Si O O O O O O O Si O O Si O O O O O O O Si O Si Si O O Si O Si O O O O Si O O O O Si O O O Si O O Si O O Si O O Si Si Si O O O O Hf O O Hf Hf O O O O O Hf O O O O O Hf O O O Hf O O O O O O Hf O O Hf Hf Hf O O O O O Hf O O Hf Hf Hf O O Hf O O Hf O O O O Hf Hf O O Hf O Hf O Hf Hf O Hf Hf O O O Na Zr Na Na O Na O Zr O O O O Zr O Zr O", "tags": "111110100100100011010101010011010011110010011010100100100001111001011011112111211211121112121122212211112122121221111112222221212122112222122222111111111111111111", "positions_angstrom": [[9.575, 2.142, 15.354], [6.799, 8.027, 12.425], [2.348, 8.87, 11.474], [9.09, 8.877, 13.45], [7.622, 3.918, 12.524], [1.683, 9.349, 6.151], [9.193, 6.896, 9.841], [3.358, 4.165, 8.747], [4.925, 0.256, 5.909], [8.695, 8.148, 10.688], [9.61, 0.079, 6.336], [5.833, 0.377, 8.376], [3.666, 2.209, 11.619], [0.012, 7.313, 9.028], [5.95, 8.423, 5.58], [5.747, 9.278, 8.646], [10.147, 10.029, 13.946], [3.89, 3.736, 12.058], [7.364, 8.308, 6.424], [4.586, 0.168, 13.504], [2.105, 6.207, 7.995], [10.46, 4.198, 12.492], [8.967, 1.576, 6.158], [0.635, 2.231, 15.822], [4.511, 8.769, 7.7], [5.571, 8.651, 10.117], [7.072, 8.589, 8.007], [4.584, 9.181, 6.106], [7.854, 10.376, 11.614], [3.157, 0.095, 14.217], [1.116, 0.447, 8.456], [4.844, 1.636, 12.682], [8.209, 4.13, 6.848], [3.106, 8.949, 5.428], [8.855, 5.901, 13.872], [1.573, 6.458, 12.19], [9.323, 0.916, 14.307], [2.417, 1.205, 11.896], [8.014, 2.541, 7.08], [8.266, 6.064, 8.748], [8.154, 8.91, 12.075], [0.682, 6.831, 7.623], [0.907, 7.991, 6.545], [0.663, 7.001, 15.866], [5.397, 8.41, 11.729], [1.533, 2.036, 8.442], [2.216, 6.545, 16.194], [8.243, 2.182, 8.652], [1.456, 4.818, 10.227], [2.145, 10.183, 7.463], [6.48, 2.259, 6.672], [1.637, 10.334, 11.511], [10.131, 0.107, 7.893], [10.202, 5.732, 6.967], [4.747, 9.782, 12.19], [7.892, 6.78, 6.254], [8.597, 5.654, 7.198], [3.987, 2.076, 7.482], [8.492, 9.428, 6.016], [9.647, 5.793, 10.921], [0.605, 5.317, 11.506], [3.302, 6.678, 10.169], [0.468, 10.302, 12.59], [5.31, 1.259, 7.113], [0.48, 10.253, 5.457], [3.792, 1.99, 10.016], [3.064, 2.584, 8.68], [1.062, 10.477, 9.993], [4.308, 7.306, 12.278], [2.675, 5.5, 9.314], [2.829, 7.332, 11.592], [8.994, 4.413, 13.271], [10.097, 2.559, 18.826], [2.407, 4.994, 15.849], [2.517, 8.644, 21.696], [7.644, 2.028, 19.401], [2.376, 0.553, 16.041], [6.537, 0.107, 17.67], [9.516, 8.644, 21.695], [3.858, 8.421, 17.793], [2.744, 5.628, 19.416], [4.267, 8.318, 23.509], [4.099, 7.248, 19.51], [4.113, -0.172, 16.837], [0.736, -0.119, 19.908], [2.513, 0.671, 21.495], [10.721, 8.636, 17.181], [9.408, -0.434, 17.772], [4.174, 1.87, 19.519], [6.016, 3.392, 21.695], [5.903, 2.824, 17.469], [9.517, 3.396, 21.698], [5.839, 6.228, 19.283], [8.565, 2.113, 16.594], [4.266, 0.625, 23.449], [0.765, 5.877, 23.46], [4.268, 9.757, 21.978], [9.903, 4.873, 17.522], [7.766, 5.876, 23.454], [2.517, 3.396, 21.694], [0.572, 9.796, 15.272], [7.744, 9.968, 19.87], [4.244, 9.819, 19.619], [5.918, 1.015, 19.426], [0.769, 3.066, 23.508], [7.704, 7.201, 19.326], [6.016, 7.171, 23.085], [0.765, 9.759, 21.98], [4.182, 4.072, 16.578], [7.765, 3.066, 23.51], [0.785, 4.95, 19.846], [0.765, 8.319, 23.508], [9.514, 0.672, 21.498], [1.932, 1.578, 17.822], [0.916, 3.341, 17.611], [1.985, 9.54, 17.622], [4.442, 4.755, 19.979], [7.801, 3.472, 17.888], [9.489, 5.944, 19.395], [9.516, 7.172, 23.086], [9.517, 5.923, 21.501], [4.268, 5.876, 23.457], [6.016, 1.92, 23.084], [6.014, 0.671, 21.499], [0.766, 0.626, 23.451], [2.66, 0.573, 19.378], [7.764, 8.317, 23.509], [5.029, 5.501, 17.609], [6.014, 5.919, 21.501], [10.295, 7.6, 18.79], [9.516, 1.92, 23.084], [2.515, 7.173, 23.089], [3.772, 2.16, 15.885], [7.753, 4.719, 19.601], [0.767, 4.511, 21.986], [6.017, 8.642, 21.693], [4.267, 4.509, 21.984], [7.767, 0.625, 23.456], [9.43, 0.782, 19.404], [7.767, 4.508, 21.983], [2.515, 5.923, 21.504], [2.516, 1.921, 23.081], [7.768, 9.759, 21.982], [4.266, 3.067, 23.509], [4.935, 4.81, 14.801], [7.544, 5.11, 16.608], [7.394, 1.206, 13.184], [5.63, 1.156, 16.164], [8.193, 3.77, 10.16], [8.514, 0.248, 9.581], [6.336, 2.488, 14.698], [5.676, 6.795, 15.612], [2.24, 6.856, 17.844], [7.637, 8.83, 18.101], [8.707, 7.848, 16.543], [5.81, -0.073, 14.51], [5.832, 7.981, 17.677], [3.428, 7.585, 15.87], [9.107, 6.002, 15.872], [2.692, 4.052, 18.133], [5.604, 3.693, 13.409], [9.259, 3.558, 14.628]]}, "run_times": ["melt and quench of 2 cells with the learned potential PET-MAD, 64 runs (162 atoms): 2,088 to 6,656 s each on 4 vCPUs (AMD EPYC, Intel Xeon).", "r²SCAN relaxation, 127 runs (162 atoms): 109 to 982 s each on 16 vCPUs (AMD EPYC, Intel Xeon).", "HSE06 single point, 4 runs (162 atoms): 477 to 1,001 s each on 16 vCPUs (AMD EPYC, Intel Xeon)."]}